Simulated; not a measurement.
{"formula": "Sr2Sb2O7", "space_group": "Imma", "property": "Mössbauer parameters", "of": {"nucleus": "121Sb"}, "method": {"name": "r²SCAN", "program": "dft", "known_error": "In our tests its isomer shifts missed 16 measured ones by 0.5 mm/s on average, and its quadrupole couplings missed 83 measured ones of various elements, three of them Sb's, by 10% in the median."}, "notes": ["The parameters are for atoms at rest. The coupling is eQVzz, for a tabulated quadrupole moment Q of −543 mb (Stone, IAEA, INDC(NDS)-0833, 2021). A site's number counts its element's sites in the structure's order.", "The isomer shift is against InSb, from the density at the nucleus by a straight line that is fitted to measured shifts. In our tests that line put InSb itself at +0.47 mm/s, and not at zero. How well it ranks similar crystals hasn't been tested.", "Spin–orbit coupling is left out, which can move the gradients at and beside Sb. In our tests it moved some heavy elements' by next to nothing, and Bi's in Bi₂Se₃ by over half.", "The remaining notes are on the crystal's structure and ground state.", "The gap in r²SCAN is typically 20 to 30% too narrow, by our tests."], "values": {"sites": {"Sb1": {"isomer_shift_mm_per_s": 8.02, "quadrupole_coupling_mm_per_s": 8.73, "Vzz_1e21_V_per_m2": -19.9, "asymmetry": 0.04, "Vzz_axis": "towards a neighbouring O"}, "Sb2": {"isomer_shift_mm_per_s": 8.33, "quadrupole_coupling_mm_per_s": -2.55, "Vzz_1e21_V_per_m2": 5.81, "asymmetry": 0.15, "Vzz_axis": "towards a neighbouring O"}}, "mean_isomer_shift_mm_per_s": 8.17}, "structure": {"cell": {"a": 7.483, "b": 10.4, "c": 7.714}, "sites": [["Sr", "4a", 0, 0, 0], ["Sr", "4c", 0.25, 0.25, 0.25], ["Sb", "4b", 0, 0, 0.5], ["Sb", "4d", 0.25, 0.25, 0.75], ["O", "4e", 0, 0.25, 0.8467], ["O", "8h", 0, 0.0912, 0.2819], ["O", "16j", 0.203, 0.1188, 0.5695]], "relaxed_in": "r²SCAN", "starting_structure": "a calculated one from the Materials Project"}, "ground_state": {"method": "r²SCAN", "program": "dft", "energy_above_hull_meV_per_atom": 0, "magnetic_order": "none"}, "notes_on_the_results": {"notes": ["By Löwdin's projections, Sb1's valence shell holds 0.96 s and 1.74 p electrons, of which the p orbital along the axis of Vzz holds 0.59 electrons, and the two across it 0.58 each on average; Sb2's valence shell holds 0.96 s and 1.75 p electrons, of which the p orbital along the axis of Vzz holds 0.58 electrons, and the two across it 0.59 each on average. These counts move charge from anions to cations, so they compare only between sites with like neighbours, and to about 0.03 electron. So small an imbalance says little about the gradient. In a few test crystals an s electron was worth about −19 mm/s of shift, and a p electron +1."]}, "run_times": {"this_property": ["r²SCAN single point with electric field gradients (22 atoms, 5×5×5 k-mesh): 12 s on 4 vCPUs (AMD EPYC).", "r²SCAN single point (22 atoms, 5×5×5 k-mesh): 18 s on 4 vCPUs (AMD EPYC).", "Together these used 2.0 vCPU-minutes."]}}